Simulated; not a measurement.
{"material": "amorphous SiO₂/largely crystalline HfO₂ with an oxide layer of 50% Ca and 50% Zr", "family": "dipole layers between amorphous silica and largely crystalline hafnia", "design": {"dopant": "Zr", "codopant": "Ca", "share": 50}, "added_cations_1e14_per_cm2": {"Ca": 3.63, "Zr": 3.63}, "method": "Learned potentials made this structure. NEP89 quenched the two films, and PET-MAD relaxed them, and then, with every mass set to 25 u, melted the middle of the stack at 5000 K, held it at 3200 K for 4.5 ps, cooled it to 1400 K in 9 ps and then to 100 K, and relaxed it. r²SCAN at 500 eV (PAW, Γ point, dipole correction) then relaxed it for up to 12 steps, towards 0.12 eV/Å. Atoms tagged 0 stayed where the potentials put them, and those tagged 2 moved as one body. The undoped stacks' and crystalline oxides' values were calculated beforehand in the DFT code, with the same PAW files. A threshold shift is the vacuum step of a blank, which is the same stack with a layer of HfO₂, less this stack's.", "check_against_measurements": "This method missed its check: for six elements, differences between mean shifts were 0.32 V off, where 0.25 was allowed and predicting no change gives 0.44. That supports a large change's direction, and not its size. The other quantities are unchecked. No measured shift was compared for Ca. No measured shift was compared for Zr.", "limits": "There is no silicon channel, gate metal or fixed charge, and the layer was put at the interface by hand. The potentials have no explicit long-range electrostatics. PET-MAD's energies favour large dipoles more than r²SCAN's do, so it probably exaggerates differences between layers. The slab's free faces can set its gap. The melt's height is fixed by an assumed volume for each oxide, which the added thickness mostly repeats.", "note": "This is one small glass. Its step scatters from glass to glass by 0.6 to 1.2 V, depending on the layer, so only the mean of many is a prediction. A state's shares are as the DFT code divides it among the atoms, and another division would give other shares.", "zero_of_the_shifts": "The blank only adds HfO₂ to HfO₂, which should shift nothing, yet its vacuum step lies 0.26 ± 0.05 V from that of the stack with no layer, for an unknown cause. So the zero of these shifts is unsure by about that much, and those from the blank were mostly more negative than the measured ones.", "threshold_shift_of_all_cells_V": {"mean": -0.482, "standard_error": 0.075, "cells": 127, "mean_from_the_stack_with_no_layer": -0.213}, "r2SCAN": {"vacuum_step_hafnia_less_silica_eV": -1.561, "slab_gap_eV": 3.672, "highest_filled_state_shares": {"O": 0.94, "Si": 0.04, "Hf": 0.0, "Ca": 0.02, "Zr": 0.0}, "lowest_empty_state_shares": {"O": 0.41, "Si": 0.01, "Hf": 0.14, "Ca": 0.04, "Zr": 0.4}, "threshold_shift_V": 0.06, "largest_force_left_eV_per_angstrom": 0.067, "dopants": {"Ca": {"effective_coordination_number": 5.15, "oxygen_bond_angstrom": 2.36, "share_of_its_oxygens_on_Si": 0.25, "share_of_its_oxygens_on_Hf": 0.8}, "Zr": {"effective_coordination_number": 5.1, "oxygen_bond_angstrom": 2.058, "share_of_its_oxygens_on_Si": 0.32, "share_of_its_oxygens_on_Hf": 0.63}}, "Si_O_Si_bridges": 43, "oxygens_on_one_Si": 10, "O_O_bonds": 0}, "structure_from_the_learned_potentials": {"cell_angstrom": [10.5, 10.5, 29.0], "elements": "O Si O O O O Si O O O Si O O O Si O O Si O Si O Si O O O Si O Si Si O Si Si O O O O Si O O O O O Si O O O O O Si Si Si Si O O O O O O O O Si O O Si Si Si O O Si O Si O O Hf O Hf Hf Hf Hf O Hf O Hf Hf O O Hf O Hf O Hf O Hf O O Hf O O O Hf O Hf O O O O O O O O O O Hf O O O O O O O O O O O Hf Hf Hf O Hf O O Hf O O O O Hf O Hf O Hf O O O O O O Ca Zr Ca O O O O Zr O O O O Ca Zr Ca Zr O", "tags": "01010000100110100100010101110100001000111101111011010101101111101001001111221122122112121211222211111221222112212122211112221221111212111222212111111111111111111111", "positions_angstrom": [[2.121, 7.28, 5.244], [6.036, 9.012, 9.88], [10.264, 1.556, 7.979], [4.369, 4.329, 12.991], [2.691, 8.242, 7.734], [8.355, 8.876, 6.799], [4.831, 10.38, 6.128], [0.05, 10.174, 6.018], [5.449, 2.226, 11.852], [6.27, 8.581, 8.367], [0.687, 0.964, 6.756], [2.078, 9.103, 11.48], [1.166, 2.515, 10.134], [10.127, 7.461, 5.615], [0.955, 7.923, 11.313], [0.096, 8.623, 8.031], [5.405, 4.219, 6.394], [5.698, 4.556, 9.824], [1.073, 3.748, 7.584], [0.381, 2.865, 8.738], [3.674, 9.359, 5.55], [8.291, 3.086, 10.122], [3.021, 3.514, 5.721], [7.293, 8.4, 10.723], [0.8, 4.905, 5.26], [4.205, 3.236, 11.819], [8.686, 6.25, 11.466], [9.137, 3.985, 15.009], [0.868, 6.426, 5.828], [4.288, 3.92, 10.359], [1.425, 3.586, 6.009], [3.498, 0.993, 8.35], [4.831, 1.484, 5.654], [4.603, 10.494, 7.72], [6.074, 0.105, 10.239], [6.742, 6.724, 6.637], [9.913, 8.779, 6.569], [4.023, 2.496, 7.953], [3.231, 0.458, 9.864], [0.86, 4.257, 12.173], [6.983, 0.363, 12.709], [8.162, 3.788, 11.628], [6.857, 8.356, 6.881], [1.891, 5.376, 14.386], [0.908, 6.865, 12.543], [9.558, 3.708, 9.263], [6.864, 3.518, 9.392], [1.055, 6.288, 7.447], [0.674, 5.412, 13.292], [7.517, 5.216, 12.009], [1.317, 7.613, 8.337], [8.48, 7.819, 11.652], [0.813, 2.128, 5.606], [9.925, 8.582, 11.273], [2.126, 0.716, 7.498], [4.344, 10.384, 12.171], [2.812, 2.487, 12.11], [6.137, 9.443, 5.885], [8.525, 1.55, 10.322], [1.321, 7.234, 9.902], [3.499, 9.732, 10.941], [0.434, 1.702, 12.738], [9.742, 5.224, 14.071], [5.452, 5.758, 7.007], [5.742, 0.654, 11.744], [3.242, 7.932, 6.216], [4.287, 6.706, 6.401], [4.499, 8.587, 10.31], [4.372, 2.923, 6.41], [5.309, 5.519, 8.614], [1.252, 2.73, 11.761], [6.231, 5.479, 11.041], [4.67, 5.302, 15.957], [8.121, 5.95, 17.776], [2.667, 3.428, 21.735], [4.417, 4.842, 22.221], [10.277, 1.436, 14.716], [9.487, 3.358, 19.698], [4.417, 10.089, 22.234], [6.172, 5.954, 21.94], [6.202, 8.702, 19.611], [9.666, 3.424, 21.739], [0.917, 4.839, 22.221], [2.746, 8.471, 19.523], [4.586, 2.149, 19.956], [2.667, 0.702, 21.938], [0.861, 5.88, 18.592], [4.416, 8.715, 23.706], [9.652, 8.436, 19.592], [7.913, 3.467, 23.693], [8.06, 0.753, 18.392], [0.023, 3.351, 15.631], [9.668, 2.173, 23.322], [2.666, 8.676, 21.751], [4.414, 3.47, 23.691], [0.918, 10.088, 22.234], [0.916, 9.818, 20.003], [7.789, 7.39, 19.241], [0.883, 7.267, 20.008], [2.933, 3.25, 19.648], [4.342, 3.274, 17.543], [7.919, 4.84, 22.224], [0.917, 6.274, 23.751], [6.717, 2.319, 17.835], [4.418, 1.031, 23.751], [6.164, 3.43, 21.737], [6.165, 8.677, 21.751], [0.899, 4.351, 20.11], [8.047, 9.826, 20.116], [0.918, 1.03, 23.752], [0.92, 3.468, 23.691], [7.896, 4.636, 20.085], [2.668, 7.421, 23.33], [4.371, 4.749, 19.974], [7.923, 6.274, 23.754], [9.667, 0.697, 21.943], [6.169, 0.702, 21.94], [9.985, 1.737, 18.655], [7.826, 2.097, 19.967], [1.1, 0.859, 16.104], [9.272, 10.384, 14.143], [9.668, 5.952, 21.936], [9.665, 8.673, 21.749], [4.417, 6.275, 23.75], [5.99, 3.541, 16.395], [7.916, 10.087, 22.236], [6.168, 2.178, 23.321], [9.7, 4.662, 18.147], [0.941, 0.346, 18.099], [7.026, 5.591, 13.504], [2.536, 6.977, 18.047], [2.668, 2.178, 23.32], [4.384, 9.715, 20.109], [2.666, 5.954, 21.935], [2.352, 4.562, 18.053], [6.387, 10.042, 18.164], [6.204, 3.358, 19.589], [7.918, 1.028, 23.756], [9.669, 7.42, 23.33], [0.918, 8.715, 23.706], [6.169, 7.423, 23.332], [4.745, 7.428, 13.932], [7.913, 8.714, 23.707], [9.635, 9.731, 18.029], [6.76, 9.392, 15.184], [7.626, 7.064, 16.19], [8.585, 2.63, 14.254], [9.173, 0.304, 11.848], [4.188, 5.667, 18.055], [4.423, 0.714, 18.227], [6.274, 5.006, 18.082], [8.504, 0.848, 16.352], [8.128, 8.136, 13.181], [2.206, 1.847, 18.48], [3.867, 5.74, 14.194], [5.736, 2.036, 15.182], [7.967, 4.414, 16.07], [2.623, 9.706, 18.001], [9.922, 7.152, 17.834], [8.984, 8.951, 15.992], [6.697, 7.476, 14.424], [2.13, 3.033, 16.435], [7.211, 0.742, 14.72], [4.757, 7.389, 19.046]]}, "structure_after_r2SCAN": {"cell_angstrom": [10.5, 10.5, 29.0], "elements": "O Si O O O O Si O O O Si O O O Si O O Si O Si O Si O O O Si O Si Si O Si Si O O O O Si O O O O O Si O O O O O Si Si Si Si O O O O O O O O Si O O Si Si Si O O Si O Si O O Hf O Hf Hf Hf Hf O Hf O Hf Hf O O Hf O Hf O Hf O Hf O O Hf O O O Hf O Hf O O O O O O O O O O Hf O O O O O O O O O O O Hf Hf Hf O Hf O O Hf O O O O Hf O Hf O Hf O O O O O O Ca Zr Ca O O O O Zr O O O O Ca Zr Ca Zr O", "tags": "01010000100110100100010101110100001000111101111011010101101111101001001111221122122112121211222211111221222112212122211112221221111212111222212111111111111111111111", "positions_angstrom": [[2.121, 7.28, 5.244], [6.187, 9.017, 9.89], [10.264, 1.556, 7.979], [4.696, 4.156, 13.138], [2.691, 8.242, 7.734], [8.355, 8.876, 6.799], [4.831, 10.38, 6.128], [0.05, 10.174, 6.018], [5.74, 2.252, 11.742], [6.27, 8.581, 8.367], [0.687, 0.964, 6.756], [2.264, 9.228, 11.48], [1.291, 2.564, 10.072], [10.127, 7.461, 5.615], [1.176, 8.034, 11.296], [0.096, 8.623, 8.031], [5.405, 4.219, 6.394], [5.804, 4.672, 9.861], [1.073, 3.748, 7.584], [0.381, 2.865, 8.738], [3.674, 9.359, 5.55], [8.349, 3.159, 10.156], [3.021, 3.514, 5.721], [7.496, 8.437, 10.683], [0.8, 4.905, 5.26], [4.467, 3.214, 11.856], [8.869, 6.324, 11.457], [9.738, 4.148, 14.896], [0.868, 6.426, 5.828], [4.438, 4.046, 10.476], [1.425, 3.586, 6.009], [3.498, 0.993, 8.35], [4.831, 1.484, 5.654], [4.603, 10.494, 7.72], [6.258, 0.111, 10.194], [6.742, 6.724, 6.637], [9.913, 8.779, 6.569], [4.023, 2.496, 7.953], [3.343, 0.501, 9.882], [1.357, 4.395, 12.088], [7.276, 0.408, 12.664], [8.262, 3.88, 11.65], [6.857, 8.356, 6.881], [2.498, 5.553, 14.264], [1.278, 7.007, 12.522], [9.62, 3.748, 9.294], [6.959, 3.641, 9.408], [1.055, 6.288, 7.447], [1.221, 5.542, 13.228], [7.676, 5.332, 12.004], [1.317, 7.613, 8.337], [8.692, 7.901, 11.626], [0.813, 2.128, 5.606], [10.138, 8.654, 11.256], [2.126, 0.716, 7.498], [4.597, 10.47, 12.165], [3.076, 2.432, 12.021], [6.137, 9.443, 5.885], [8.541, 1.618, 10.333], [1.443, 7.288, 9.899], [3.705, 9.819, 10.968], [0.674, 1.863, 12.63], [10.276, 5.397, 13.974], [5.452, 5.758, 7.007], [6.022, 0.681, 11.702], [3.242, 7.932, 6.216], [4.287, 6.706, 6.401], [4.663, 8.62, 10.382], [4.372, 2.923, 6.41], [5.309, 5.519, 8.614], [1.548, 2.827, 11.67], [6.382, 5.631, 11.041], [5.49, 5.714, 15.752], [8.915, 6.172, 17.724], [3.531, 3.755, 21.494], [5.282, 5.17, 21.98], [10.731, 1.539, 14.671], [10.364, 3.661, 19.456], [5.281, 10.417, 21.993], [7.036, 6.282, 21.699], [7.034, 9.011, 19.39], [10.53, 3.752, 21.498], [1.781, 5.167, 21.98], [3.61, 8.806, 19.289], [5.408, 2.454, 19.69], [3.531, 1.03, 21.697], [1.696, 6.218, 18.356], [5.28, 9.043, 23.465], [10.491, 8.744, 19.376], [8.777, 3.794, 23.452], [8.89, 1.061, 18.216], [0.641, 3.482, 15.411], [10.532, 2.501, 23.082], [3.53, 9.004, 21.51], [5.278, 3.798, 23.45], [1.782, 10.415, 21.993], [1.776, 10.143, 19.77], [8.636, 7.707, 19.114], [1.721, 7.588, 19.784], [3.764, 3.565, 19.365], [5.145, 3.672, 17.381], [8.783, 5.167, 21.983], [1.781, 6.602, 23.51], [7.504, 2.602, 17.63], [5.282, 1.358, 23.51], [7.028, 3.757, 21.496], [7.029, 9.005, 21.51], [1.769, 4.675, 19.865], [8.9, 10.168, 19.892], [1.782, 1.357, 23.512], [1.784, 3.796, 23.45], [8.78, 4.986, 19.796], [3.532, 7.748, 23.089], [5.172, 5.07, 19.758], [8.787, 6.601, 23.513], [10.531, 1.024, 21.702], [7.033, 1.03, 21.699], [10.82, 2.034, 18.411], [8.681, 2.446, 19.747], [1.755, 1.057, 15.866], [9.692, 10.508, 13.97], [10.533, 6.28, 21.695], [10.53, 9.001, 21.508], [5.281, 6.603, 23.509], [6.744, 3.81, 16.182], [8.78, 10.415, 21.995], [7.032, 2.505, 23.08], [10.574, 4.936, 17.899], [1.776, 0.624, 17.863], [7.189, 5.686, 13.515], [3.368, 7.313, 17.835], [3.532, 2.506, 23.079], [5.24, 10.046, 19.871], [3.53, 6.282, 21.694], [3.146, 4.885, 17.749], [7.244, 10.339, 17.945], [7.018, 3.659, 19.363], [8.782, 1.356, 23.515], [10.533, 7.748, 23.089], [1.782, 9.043, 23.465], [7.033, 7.75, 23.091], [5.205, 7.669, 13.763], [8.777, 9.042, 23.466], [10.464, 10.023, 17.81], [7.211, 9.558, 15.208], [8.242, 7.284, 16.182], [9.032, 2.834, 14.222], [9.539, 0.431, 11.726], [5.0, 5.981, 17.835], [5.289, 1.046, 17.89], [7.049, 5.274, 17.914], [9.211, 1.038, 16.153], [8.41, 8.216, 13.169], [3.02, 2.171, 18.172], [4.511, 5.901, 14.015], [6.294, 2.15, 15.223], [8.687, 4.672, 16.011], [3.482, 10.029, 17.762], [10.701, 7.442, 17.63], [9.594, 9.094, 15.898], [7.091, 7.641, 14.529], [2.767, 3.317, 16.144], [7.703, 0.848, 14.613], [5.596, 7.708, 18.828]]}, "run_times": ["melt and quench of 2 cells with the learned potential PET-MAD, 64 runs (164 atoms): 1,963 to 5,732 s each on 4 vCPUs (AMD EPYC, Intel Xeon).", "r²SCAN relaxation, 127 runs (164 atoms): 104 to 916 s each on 16 vCPUs (AMD EPYC, Intel Xeon).", "HSE06 single point, 4 runs (164 atoms): 477 to 692 s each on 16 vCPUs (AMD EPYC, Intel Xeon)."]}